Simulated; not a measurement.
{"formula": "RhPdIn2", "space_group": "P4/mmm", "property": "relaxed structure and formation energy", "method": {"name": "r²SCAN", "program": "dft", "known_error": "On alloys and other crystals with few anions or none in our tests, it missed measured formation enthalpies by 0.05 eV per atom and volumes by 1.5% on average. Its competing phases and elements may have used any of our builds. Put on one zero, their energies agreed within 0.13 meV per atom in nine of ten, but about one magnetic run in fifty ended in another state."}, "notes": ["A learned potential took the relaxation's first steps, and DFT finished it. No distortion of lower symmetry was looked for, except any that an order of spins or orbitals brings, so the crystal may be unstable against one.", "The hull is built from a list of measured and predicted phases of these elements, in the same method. Most of those were relaxed by a learned potential and then loosely by DFT, which in a few left the potential's cell as it was.", "In our tests the cohesive energies of 22 transition metals missed by 0.4 eV per atom on average, and a compound carries its elements' errors in proportion.", "The states at the Fermi level are averaged over about 0.1 eV.", "The formation energy is relative to fcc Rh, fcc Pd (ferromagnetic in r²SCAN, unlike the real metal; the moments lower that metal by about 10 meV per Pd atom) and tetragonal In."], "values": {"formation_energy_eV_per_atom": -0.527, "energy_above_hull_meV_per_atom": 17, "cohesive_energy_eV_per_atom": 4.11, "band_gap_eV": 0.0, "states_at_fermi_level_per_eV_per_atom": 0.49, "unenhanced_sommerfeld_coefficient_mJ_per_K2_per_mol_of_atoms": 1.15, "density_g_per_cm3": 10.75, "volume_Å3_per_atom": 16.95, "magnetic_order": "none", "dimensions_of_bonding": 3, "is_polar": false, "nearest_neighbours_Å": {"Rh–In": 2.78, "Pd–In": 2.83}, "neighbours": {"Rh": "8 In at 2.78 Å and 4 Rh at 3.16 Å", "Pd": "8 In at 2.83 Å and 4 Pd at 3.16 Å", "In": "4 Rh at 2.78 Å, 4 Pd at 2.83 Å and 4 In at 3.16 Å"}, "shortest_distances_of_other_pairs_Å": {"Rh–Pd": 3.41}, "lowest_mixture_of_other_formulas": [{"formula": "RhIn", "space_group": "Pm-3m", "share_of_atoms": 0.5, "formation_energy_eV_per_atom": -0.515, "structure_is_from": "the Materials Project"}, {"formula": "Pd13In9", "space_group": "P-3m1", "share_of_atoms": 0.262, "formation_energy_eV_per_atom": -0.588, "structure_is_by_analogy": true}, {"formula": "Pd2In3", "space_group": "P-3m1", "share_of_atoms": 0.238, "formation_energy_eV_per_atom": -0.556, "structure_is_from": "the Materials Project"}], "energy_above_that_mixture_meV_per_atom": 17}, "structure": {"cell": {"a": 3.155, "c": 6.813}, "sites": [["Rh", "1a", 0, 0, 0], ["Pd", "1b", 0, 0, 0.5], ["In", "2h", 0.5, 0.5, 0.2442]], "relaxed_in": "r²SCAN", "before_relaxation": {"source": "a calculated one from the Alexandria database", "space_group": "P4/mmm", "cell": {"a": 3.168, "c": 6.955}, "sites": [["Rh", "1a", 0, 0, 0], ["Pd", "1b", 0, 0, 0.5], ["In", "2h", 0.5, 0.5, 0.2443]]}}, "notes_on_the_results": {"notes": ["Another structure of this formula, one from Alexandria in space group P4/mmm too, lies 3 meV per atom above the crystal, which counts as a tie, and has nearly the same volume.", "No lower state came from starting with parallel or opposed spins. The first, coarse run had moments, which died in the relaxation."]}, "run_times": {"relaxation_and_ground_state": ["The learned potential PET-MAD, first guess at the structure, which DFT may not use (4 atoms): 11 s on 4 vCPUs (AMD EPYC).", "r²SCAN single point, 10 runs: from 4 s (4 atoms, 486 k-points, light settings) to 16 s (8 atoms, 256 k-points, spin-polarised, light settings) on 4 vCPUs (AMD EPYC), summing to 92 s.", "r²SCAN relaxation, 2 runs (4 atoms, 512 k-points, spin-polarised, 6 steps): 17 to 20 s each on 4 vCPUs (AMD EPYC).", "r²SCAN relaxation (4 atoms, 3,072 k-points, 7 steps): 14 s on 16 vCPUs (AMD EPYC).", "r²SCAN single point with band energies (4 atoms, 648 k-points, bands at 288 k-points): 11 s on 4 vCPUs (AMD EPYC).", "Together these used 14 vCPU-minutes."]}}